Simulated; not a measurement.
{"formula": "C36H26Cl2N2O8", "space_group": "P-1", "property": "orbital make-up of the electronic states", "method": {"name": "r²SCAN+rVV10, with Löwdin's projections of the states", "program": "our DFT code", "known_error": "In our tests on 61 crystals, our DFT code and VASP agreed within 0.05 eV on a centre and 1 point on a share nine times in ten, but another choice of orbitals often changes a share by 10 to 60% of itself, and typically moves a centre by 0.1 eV, or by 0.3 for an early metal's d and 0.7 for a metal's p."}, "notes": ["Our DFT code projects the states on free atoms' orbitals, made orthogonal by Löwdin's method, and our own script averages over energy, so counts and shares are approximate.", "A shell's centre is the mean energy of the middle 80% of its filled states, over all its element's atoms, and its marks are the means around their 10% and 90% points. Its count includes its share of the bonds, so a formally empty shell has one too.", "Energies are from the valence-band top, and states are counted down to −12 eV. A shell may have gaps between its marks, so its centre is a mean and needn't be a level. Weight in a distant band can pull a mark far out, and the centre too.", "The shares of the highest filled and the lowest empty state are means over any states that are degenerate with them. Those within 0.3 eV can differ, since a flatter band nearby can outweigh that state.", "The rest of the states lies in shells that aren't named, such as most elements' outer s, or in no orbital, as between the atoms.", "The remaining notes are on the crystal's structure and ground state.", "In a crystal of molecules, the gap in r²SCAN+rVV10 was typically 35 to 45% narrower than by G₀W₀ in our tests."], "caution": "Some of these results are doubtful; see the notes after them.", "values": {"filled_shells": {"C 2p": {"electrons_per_atom": 2.7, "centre_eV": -5.1, "lower_mark_eV": -9.7, "upper_mark_eV": -1.3}, "H 1s": {"electrons_per_atom": 0.7, "centre_eV": -6.31, "lower_mark_eV": -10.3, "upper_mark_eV": -3.4}, "O 2p": {"electrons_per_atom": 4.7, "centre_eV": -3.5, "lower_mark_eV": -8.0, "upper_mark_eV": -1.0}, "N 2p": {"electrons_per_atom": 3.5, "centre_eV": -6.74, "lower_mark_eV": -11.2, "upper_mark_eV": -2.4}, "Cl 3p": {"electrons_per_atom": 5.1, "centre_eV": -3.42, "lower_mark_eV": -6.8, "upper_mark_eV": -1.7}}, "shares_within_0.3_eV_of_the_valence_band_top_percent": {"C 2p": 85, "Cl 3p": 8, "N 2p": 5, "O 2p": 1, "the rest": 1}, "shares_within_0.3_eV_of_the_conduction_band_bottom_percent": {"C 2p": 82, "N 2p": 13, "O 2p": 1, "Cl 3p": 1, "the rest": 3}, "shares_of_the_highest_filled_state_percent": {"C 2p": 88, "Cl 3p": 8, "N 2p": 3, "O 2p": 1, "the rest": 1}, "shares_of_the_lowest_empty_state_percent": {"C 2p": 82, "N 2p": 13, "O 2p": 2, "Cl 3p": 1, "the rest": 3}}, "structure": {"cell": {"a": 7.108, "b": 9.794, "c": 11.743, "alpha": 66.33, "beta": 75.32, "gamma": 81.49}, "sites": [["C", "2i", -0.0006, 0.3497, 0.0401], ["C", "2i", 0.032, 0.7868, 0.3674], ["C", "2i", 0.0541, 0.8561, 0.2348], ["C", "2i", 0.0942, 0.1374, 0.5562], ["C", "2i", 0.1152, 0.5825, 0.8799], ["C", "2i", 0.1149, 0.4258, 0.9216], ["C", "2i", 0.1319, 0.6486, 0.418], ["C", "2i", 0.1484, 0.1872, 0.4281], ["C", "2i", 0.1672, 0.7891, 0.1547], ["C", "2i", 0.2307, 0.6908, 0.7581], ["C", "2i", 0.227, 0.3276, 0.8523], ["C", "2i", 0.2457, 0.5804, 0.3393], ["C", "2i", 0.2597, 0.6507, 0.2083], ["C", "2i", 0.2784, 0.102, 0.3613], ["C", "2i", 0.3224, 0.1596, 0.2277], ["C", "2i", 0.3632, 0.9607, 0.4242], ["C", "2i", 0.4424, 0.0786, 0.1632], ["C", "2i", 0.4823, 0.8849, 0.3548], ["H", "2i", -0.0013, 0.2298, 0.0726], ["H", "2i", 0.0212, 0.0364, 0.805], ["H", "2i", 0.0949, 0.2959, 0.3687], ["H", "2i", 0.1219, 0.5939, 0.5197], ["H", "2i", 0.1509, 0.028, 0.6118], ["H", "2i", 0.1801, 0.842, 0.0526], ["H", "2i", 0.2626, 0.268, 0.1742], ["H", "2i", 0.2952, 0.5301, 0.6915], ["H", "2i", 0.3238, 0.4742, 0.3777], ["H", "2i", 0.3357, 0.9079, 0.5269], ["H", "2i", 0.3887, 0.1159, 0.8257], ["H", "2i", 0.4757, 0.1173, 0.0605], ["H", "2i", 0.4507, 0.2249, 0.6029], ["O", "2i", 0.2406, 0.8194, 0.7473], ["O", "2i", 0.2567, 0.1928, 0.9185], ["O", "2i", 0.2819, 0.3825, 0.732], ["O", "2i", 0.3148, 0.6464, 0.6654], ["N", "2i", 0.4803, 0.0556, 0.7731], ["Cl", "2i", 0.3956, 0.562, 0.1101]], "relaxed_in": "r²SCAN+rVV10", "starting_structure": "a measured one from the Crystallography Open Database"}, "ground_state": {"method": "r²SCAN+rVV10", "program": "our DFT code", "energy_above_hull_meV_per_atom": 237, "magnetic_order": "none"}, "notes_on_the_results": {"notes": ["What a shell has below the lowest energy that is counted, as in the 2s bands of N, O and F, is left out, so its count can be short. That limit may run through a band here, so the marks and centres of H 1s and N 2p may depend on it.", "The remaining notes are on the crystal's structure and ground state.", "Its volume ends 7% smaller than in the measured structure from which it began. The calculation leaves out thermal and zero-point expansion."]}, "run_times": {"this_property": ["Our DFT code, r²SCAN+rVV10 single point with density of states (74 atoms, 36 k-points, 336-point k-mesh for the density of states): 8.2 min on 16 vCPUs (Intel Xeon)."]}}